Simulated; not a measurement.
{"formula": "Mo", "space_group": "Im-3m", "property": "dilute substitutional solute", "of": {"solute": "Ag"}, "method": {"name": "r²SCAN supercell, relaxed in a fixed cell and corrected for its strain", "program": "dft", "known_error": "In pure non-magnetic metals, plain r²SCAN missed 22 measured heats of solution by 0.13 eV on average and up to 0.5, 32 changes of volume by 0.6 Å³ and up to 3.8, with transition metals' the worst, and 18 bindings with a vacancy by 0.07 eV and up to 0.2, and all three heats at saturation were 0.3 to 0.7 eV too high."}, "notes": ["One atom of Ag took the place of one of Mo in a supercell of 54 atoms that repeats every 9.5 Å, and the atoms were relaxed in the fixed cell.", "No site between the atoms was calculated. Each relaxation kept its starting symmetry, so a lower form with less would have been missed. Zero-point motion and the entropy of vibrations are left out."], "structure": {"cell": {"a": 3.151}, "sites": [["Mo", "2a", 0, 0, 0]], "relaxed_in": "r²SCAN", "starting_structure": "a measured one from the Crystallography Open Database"}, "values": {"replaces": "Mo", "heat_of_solution_from_its_element_eV": 2.01, "heat_of_solution_at_saturation_eV": 2.01, "change_of_volume_Å3_per_solute_atom": 1.1, "strongest_binding_with_a_neighbouring_vacancy_eV": 0.49}, "ground_state": {"method": "r²SCAN", "program": "dft", "energy_above_hull_meV_per_atom": 0, "magnetic_order": "none"}, "notes_on_the_results": {"notes": ["Its heat of solution is 2.01 eV, counted from fcc Ag (space group Fm-3m). None of the compounds of Ag that were calculated would form first, so the heat at saturation is the same. The higher that is, the less dissolves.", "Relaxing moves the nearest atoms: 14 Mo by 0.02 Å outwards on average. By the cell's stress and the host's bulk modulus, each atom of Ag would swell the crystal by 1.1 Å³, or 7% of a mean atom's volume. The Ag has next to no moment.", "Its binding energy with a vacancy of Mo at 2.73 Å is 0.49 eV, so they attract. There the Ag moves 0.24 Å towards the empty site. With other neighbours it is −0.12 eV for Mo at 3.15 Å. Each is counted from the solute and the vacancy in cells of their own, with every cell corrected for its strain."]}, "run_times": {"this_property": ["Choice of a supercell: 3 s on 16 vCPUs (Intel Xeon).", "r²SCAN single point, 3 runs (1 atom, 24×24×24 k-mesh): 4 to 5 s each on 4 vCPUs (AMD EPYC), summing to 14 s.", "r²SCAN single point, 10 runs: from 19 s (54 atoms, 3×3×3 k-mesh, spin-polarised) to 2.4 min (53 atoms, 256 k-points) on 16 vCPUs (AMD EPYC), summing to 10 min.", "r²SCAN relaxation in a fixed cell, 8 runs (3×3×3 k-mesh): from 13 s to 53 s (both of those: 53 atoms, 5 steps) on 16 vCPUs (AMD EPYC), summing to 3.8 min.", "Together these used 3.7 vCPU-hours.", "Its runs, timed or not, include those on the perfect crystal, but not any shared ones behind its elements' energies and its competing phases."]}}